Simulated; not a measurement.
{"molecule": "GeCl2(NEt2)", "what": "The cross section and rate for the ionisation of dichloro(diethylamido)germanium by electrons, with its polarisability, in the gas", "formula": "C4H10Cl2GeN", "ligands": {"NEt2": "diethylamido"}, "about": "Each species is calculated as one molecule in vacuum, in its lowest form found. Molecules are chosen to fill series, and some have never been made.", "series": ["The ions of MCl2(NEt2), in the gas", "The ions of GeCl2X, in the gas"], "method": {"structure": "The lowest form found of the neutral, a doublet, from starts that the learned potential OrbMol-v2 proposed. It was relaxed in ωB97X-D3(BJ), in PySCF.", "cross_section": "The binary-encounter-Bethe (BEB) model of Kim and Rudd (Phys. Rev. A 50, 3954), a formula with no fitted constant, on the binding and kinetic energies of Hartree–Fock orbitals from PySCF 2.15.1. Those are in def2-TZVP. The level with the largest share (84%) of the orbital that ωB97X-D3(BJ)'s ion lacks is moved to ωB97M-V's vertical ionisation energy, as is any that lies above that, and the others keep Hartree–Fock's energies, which are often too deep. The rates depend strongly on those levels, so they're rougher than the peak. It's the total over all the ions that a collision gives, but leaves out excitation followed by autoionisation. Orbitals of like energies are listed together. Atoms beyond Ne have that basis uncontracted, and SBKJC core potentials, after Huo and Kim (Chem. Phys. Lett. 319, 576). Ionisation from those cores is left out.", "on_G₀W₀'s_levels": "The same sum, on ωB97X-D3(BJ)'s orbitals in that basis, with their binding energies from PySCF's G₀W₀ (density-fitted, by analytic continuation), and with no level moved. Each estimates a band of the photoelectron spectrum, without spin–orbit coupling, though beyond about 20 eV a real band often breaks up into satellites. Levels that DFT puts deeper than 40 eV only keep DFT's energies, and are marked so. A level's make-up is Löwdin's, in the free atoms' orbitals. Each spin has levels of its own, which only roughly stand for the ion's multiplets.", "dipole_and_polarisability": "ωB97M-V without its VV10 term, in PySCF, with all electrons in x2c-TZVPPall and diffuse functions. The polarisability is the electronic part alone, from the dipole in small static fields."}, "checks_against_measurements": ["On 13 measured peak cross sections of main-group molecules (etchants, CO2 and halides of Si, Ga, Ge and Sn), BEB on Hartree–Fock's levels is off by a mean of 1.54 Å² (20.6%), and it misses the limits that were set beforehand (20% in values, 50% in their differences, and 85% of those with the right sign). Its mean signed error is -9.8%, and its largest is 3.71 Å². Its differences between related molecules are 38% off, and 10 of the 11 that are clearly not zero have the right sign. On those 13, BEB on G₀W₀'s levels is off by 22.7%, and misses the limits too. On 7 more (alcohols, oxides of nitrogen and C2H2), which are too few to judge, the two are off by 12.5% and 20.6%, or 16.1% and 19.5% with a rough value for SiMe4.", "The rates, and the cross sections away from the peak, aren't checked.", "On 240 measured photoelectron bands up to 20 eV, of 50 small closed-shell molecules with no metal (matched in order), G₀W₀ is off by a mean of 0.24 eV (1.6%) and at most 1.0 eV, which passes the limit of 3% that was set beforehand. On 58 measured first bands of closed shells, many with heavy atoms, G₀W₀ is off by a mean of 0.15 eV (1.3%) and at most 0.5 eV, which passes the limit of 3% that was set beforehand. Radicals' aren't checked.", "On 16 measured polarisabilities (of hydrides, halides, three metallocenes and OsO4), ωB97M-V is off by a mean of 0.31 Å³ (3.6%), which passes the limit of 6% that was set beforehand, as do its trends. It had no case like this one, so this counts as unchecked."], "doubts": ["Some of these results are doubtful; see the notes after them."], "vertical_ionisation_energy_eV": {"ωB97M-V": 8.1, "PBE0-D3(BJ)": 7.98, "r²SCAN-D4": 7.9, "B2GP-PLYP-D3(BJ)": 8.18}, "Hartree–Fock_orbitals_[binding_eV,kinetic_eV,electrons]": [[9.4, 29.7, 1, "moved to the ionisation energy"], [9.8, 38.4, 1], [11.1, 37.4, 1], [12.2, 25.1, 3], [12.5, 24.9, 2], [12.6, 26.8, 1], [13.0, 22.3, 1], [13.1, 27.7, 2], [13.4, 23.1, 1], [13.6, 28.0, 3], [14.2, 28.0, 2], [14.3, 32.0, 2], [14.6, 27.1, 3], [15.6, 27.9, 2], [15.8, 32.6, 2], [16.4, 28.1, 2], [17.1, 21.8, 1], [17.6, 21.4, 1], [17.9, 28.9, 2], [19.1, 25.7, 1], [19.6, 25.6, 1], [22.1, 33.6, 2], [23.7, 35.2, 2], [26.6, 38.1, 2], [28.3, 36.0, 2], [29.2, 14.7, 3], [29.9, 14.0, 1], [33.2, 44.7, 2], [306.1, 435.9, 8], [423.8, 601.9, 2]], "BEB_cross_section_Å²": {"10 eV": 0.235, "12 eV": 0.623, "15 eV": 2.46, "20 eV": 7.27, "30 eV": 14.3, "50 eV": 20.2, "70 eV": 21.4, "100 eV": 20.8, "200 eV": 16.3, "500 eV": 9.46, "1000 eV": 5.7}, "its_peak": {"eV": 73, "Å²": 21.4}, "BEB_rate_coefficient_for_Maxwellian_electrons_m³_per_s": {"kT = 2 eV": {"value": 4.7e-16, "with_the_methods'_highest_and_lowest_ionisation_energies": [4.6e-16, 5.1e-16]}, "kT = 3 eV": {"value": 3.8e-15, "with_the_methods'_highest_and_lowest_ionisation_energies": [3.8e-15, 3.9e-15]}, "kT = 5 eV": {"value": 2.6e-14, "with_the_methods'_highest_and_lowest_ionisation_energies": [2.6e-14, 2.6e-14]}, "kT = 10 eV": {"value": 1.4e-13, "with_the_methods'_highest_and_lowest_ionisation_energies": [1.4e-13, 1.4e-13]}}, "on_G₀W₀'s_levels": {"G₀W₀_levels_[binding_eV,kinetic_eV,electrons,make-up]": [[8.4, 31.5, 1, "27% N 2p, 24% Cl 3p"], [9.1, 38.7, 1, "53% N 2p"], [9.9, 38.0, 1, "43% N 2p"], [11.4, 24.5, 3, "96% Cl 3p"], [11.6, 23.9, 1, "96% Cl 3p"], [11.7, 27.4, 2, "76% Cl 3p"], [12.1, 21.8, 1, "79% Cl 3p"], [12.4, 22.8, 1, "63% Cl 3p"], [12.4, 29.0, 2, "32% C 2p, 29% H 1s"], [12.9, 26.5, 1, "57% Cl 3p"], [12.9, 29.7, 2, "40% C 2p, 36% H 1s"], [13.4, 30.4, 4, "49% C 2p, 23% H 1s"], [13.6, 26.1, 1, "43% Cl 3p, 28% C 2p"], [13.8, 28.3, 2, "48% C 2p, 34% H 1s"], [14.6, 28.7, 2, "52% C 2p, 24% H 1s"], [14.6, 33.4, 2, "60% C 2p"], [15.2, 28.5, 2, "62% C 2p, 23% H 1s"], [16.1, 21.8, 2, "38% C 2p, 20% Cl 3p"], [16.5, 29.6, 2, "54% C 2p, 22% N 2p"], [17.7, 27.2, 2, "32% C 2p"], [19.7, 33.1, 2, "24% H 1s, 22% C 2s"], [21.3, 36.1, 2, "36% C 2s, 30% H 1s"], [23.4, 39.0, 2, "42% C 2s, 26% H 1s"], [24.5, 15.5, 2, "84% Cl 3s"], [24.7, 36.8, 2, "56% C 2s, 24% H 1s"], [25.0, 14.1, 2, "79% Cl 3s"], [28.3, 45.1, 2, "42% N 2s, 26% C 2s"], [280.2, 435.5, 8, "99% C 1s", "DFT's"], [392.8, 601.4, 2, "100% N 1s", "DFT's"]], "BEB_cross_section_Å²": {"10 eV": 0.247, "12 eV": 0.879, "15 eV": 3.59, "20 eV": 9.24, "30 eV": 17.2, "50 eV": 23.3, "70 eV": 24.4, "100 eV": 23.4, "200 eV": 18.1, "500 eV": 10.4, "1000 eV": 6.26}, "its_peak": {"eV": 70, "Å²": 24.4}, "BEB_rate_coefficient_for_Maxwellian_electrons_m³_per_s": {"kT = 2 eV": 6.2e-16, "kT = 3 eV": 5e-15, "kT = 5 eV": 3.3e-14, "kT = 10 eV": 1.7e-13}, "agreement": "Its first level, at 8.35 eV, is 3% above ωB97M-V's vertical ionisation energy. Its peak is 14% above that on Hartree–Fock's levels, and its rate at kT = 3 eV is 32% above theirs."}, "in_ωB97M-V": {"dipole_moment_D": 3.86, "mean_polarisability_Å³": 18.8}, "atoms_in_ωB97X-D3(BJ)_Å": "Ge 0.000 0.000 0.000; Cl -1.030 -1.089 1.569; Cl 2.058 -0.694 -0.048; C -2.939 0.601 -1.837; C -2.185 -0.721 -1.689; N -0.737 -0.575 -1.569; C -0.003 -0.357 -2.818; C 0.347 -1.678 -3.498; H -4.016 0.422 -1.976; H -2.576 1.180 -2.701; H -2.810 1.221 -0.934; H -2.552 -1.266 -0.807; H -2.381 -1.368 -2.561; H -0.593 0.286 -3.494; H 0.925 0.194 -2.598; H -0.557 -2.264 -3.726; H 0.992 -2.282 -2.843; H 0.880 -1.496 -4.445", "notes_on_the_results": {"doubts": ["In ωB97M-V, GeCl2(NEt2)⁺ at the neutral's structure is a mixture of spins (⟨S²⟩ is 0.36, against 0.00 for a pure singlet), and no energy is corrected for that."]}, "run_times": ["ωB97X-D3(BJ) relaxations of a neutral species, with its vibrations, and its single points in four functionals and with spin–orbit coupling, and its ions at that structure, its Hartree–Fock orbitals and its dipole in small fields, in PySCF (18 atoms): 2,440 s on 8 vCPUs (AMD EPYC).", "ωB97X-D3(BJ) single points of a neutral and its cation, with the neutral's Hartree–Fock orbitals and G0W0 levels, in PySCF (18 atoms): 374 s on 8 vCPUs (Intel Xeon)."]}